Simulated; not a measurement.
{"formula": "YCuS2", "space_group": "P3m1", "property": "spin–orbit splittings at the band edges", "method": {"name": "r²SCAN with spin–orbit coupling", "program": "dft", "known_error": "In our tests on 11 semiconductors with no atom heavier than tellurium, r²SCAN's split-off energies were typically 5% under the measured ones (in Carrier and Wei, arXiv:cond-mat/0403409), while its gaps are usually too narrow, and its spin splittings have had only one test against measurement (Sakano et al., arXiv:1205.3005)."}, "notes": ["The bands, and so the gap, were made self-consistent with spin–orbit coupling, with no atom moved.", "The remaining notes are on the crystal's structure and ground state.", "r²SCAN puts Cu's and Ag's filled d levels too high, so such a compound's gap is typically 0.6 to 1.1 eV too narrow, and can close."], "caution": "The crystal's structure or ground state is in some doubt; see the notes after the results.", "values": {"r²SCAN_gap_without_the_coupling_eV": 1.58, "r²SCAN_gap_with_the_coupling_eV": 1.56, "valence_top_at": "Γ", "conduction_bottom_at": "L", "valence_spin_splitting_meV": 0, "valence_spin_splitting_coefficient_α_eV_Å": "under 0.05", "conduction_spin_splitting_meV": 0, "conduction_spin_splitting_coefficient_α_eV_Å": 0.06}, "structure": {"cell": {"a": 3.911, "c": 6.115}, "sites": [["Y", "1a", 0, 0, 0], ["Cu", "1b", "1/3", "2/3", 0.3918], ["S", "1b", "1/3", "2/3", 0.7656], ["S", "1c", "2/3", "1/3", 0.273]], "relaxed_in": "r²SCAN", "starting_structure": "a calculated one from the Alexandria database"}, "ground_state": {"method": "r²SCAN", "program": "dft", "energy_above_hull_meV_per_atom": 5, "magnetic_order": "none"}, "notes_on_the_results": {"notes": ["Without the coupling, the valence edge at Γ has three levels within 162 meV. With it, the second pair of levels there lies 32 meV lower than the first, and the third 180 meV lower. The closest fit to one threefold level has a split-off energy of 44 meV. That doesn't count as a value, since unrelated levels can fit so small an energy by chance.", "Without the coupling, the conduction edge isn't a threefold level that lies clear of the other bands, so it gets no split-off energy.", "Spins at the valence edge: the band's two branches lie within 1 meV of each other. Near Γ they have no splitting that is linear in k, or one with a coefficient under 0.05 eV Å. The fit gives about 0.040, which is too small to be resolved here.", "Spins at the conduction edge: the band's two branches lie within 1 meV of each other. Near L they part by 2αk, with a linear coefficient α of 0.06 eV Å along [0 1 0] and next to nothing across it. The spins keep mostly to one axis, roughly along [3 1 1]. Their component along it makes up 94% of their squared length, with each direction of k weighted by its splitting squared. The points that are equivalent to it, or nearly, have other axes, and over them all the share is 41%. Rashba's pattern makes up 55% of the spins' squared length, with the same weights.", "The remaining notes are on the crystal's structure and ground state.", "The crystal lies 5 meV per atom above another structure of this formula, one from the Materials Project in space group Pnma."]}, "run_times": {"this_property": ["r²SCAN+SOC single point with band energies (4 atoms, 144 k-points, with a search for the band edges over many further k-points): 12 s on 4 vCPUs (AMD EPYC)."]}}